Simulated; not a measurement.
{"formula": "YV2Ru2", "space_group": "I4/mmm", "property": "plasma frequency and Fermi velocity", "method": {"name": "r²SCAN", "program": "The DFT code and BoltzTraP2 26.3.1", "known_error": "In our tests on 28 metals, its plasma frequencies missed the measured ones by 13% in the median and were mostly too high, most of all in the magnets Fe and FeSn, at 1.7 and 2.6 times the measured."}, "notes": ["BoltzTraP2 interpolated the bands from 525 irreducible k-points. The sums over the Fermi surface are at 300 K, without spin–orbit coupling. The plasma frequency is Drude's, unscreened. All electrons are taken to have one mean free path λ, which isn't calculated. Correlations that make electrons heavier are left out.", "These are the figures of the magnetic order that is given, and can change much with that order."], "caution": "The crystal's structure or ground state is in some doubt; see the notes after the results.", "structure": {"cell": {"a": 4.129, "c": 10.312}, "sites": [["Y", "2a", 0, 0, 0], ["V", "4d", 0, 0.5, 0.25], ["Ru", "4e", 0, 0, 0.3746]], "relaxed_in": "r²SCAN", "starting_structure": "a calculated one from the Alexandria database"}, "values": {"plasma_frequency_eV": 3.04, "rms_fermi_velocity_1e5_m_per_s": 2.98, "resistivity_times_mean_free_path_1e-16_ohm_m2": 16.4, "lowest_plasma_frequency_eV": 2.9, "highest_plasma_frequency_eV": 3.11, "resistivity_times_mean_free_path_along_best_axis_1e-16_ohm_m2": 15.9, "resistivity_times_mean_free_path_along_worst_axis_1e-16_ohm_m2": 17.5}, "ground_state": {"method": "r²SCAN", "program": "dft", "energy_above_hull_meV_per_atom": 74, "magnetic_order": "antiferromagnetic", "kind_of_order_is_decided_in_this_method": false}, "notes_on_the_results": {"notes": ["The plasma frequency is 3.11 eV in the ab plane and 2.90 along c, with a root mean square of 3.04. On their own k-mesh, these sums have 0.70 states per eV and atom at the Fermi level.", "The resistivity times λ is 15.9 × 10⁻¹⁶ Ω m² in the ab plane and 17.5 along c, with a harmonic mean of 16.4.", "The remaining notes are on the crystal's structure and ground state.", "The magnetic order is undecided, since the lowest states are too close to rank with confidence. DFT often gives a metal weak moments that the real one lacks, so this one's may not be real."]}, "run_times": {"this_property": ["r²SCAN single point with band energies (5 atoms, 972 k-points, bands at 89 k-points, spin-polarised): 34 s on 4 vCPUs (Intel Xeon).", "r²SCAN single point with band energies, 4 runs (5 atoms, 972 k-points, spin-polarised): from 12 s (bands at 210 k-points) to 19 s (bands at 320 k-points) on 16 vCPUs (AMD EPYC), summing to 66 s.", "BoltzTraP2, band interpolation and Boltzmann transport, 3 runs (5 atoms, 10 bands): from 5 s (89 irreducible k-points) to 9 s (525 irreducible k-points) on 4 vCPUs (AMD EPYC), summing to 20 s.", "Together these used 21 vCPU-minutes."]}}